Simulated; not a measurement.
{"defect": "a vacancy of O", "passivant": "2 H", "place": "0.3 Å into the Si₀.₇₅Ge₀.₂₅ from interface 1, strained Si₀.₇₅Ge₀.₂₅(001) under SiO₂", "stack": "SiO₂ on strained Si₀.₇₅Ge₀.₂₅(001)", "series": ["the passivants of one O vacancy (at O208, a vacancy of O) in a stack of SiO₂ on strained Si₀.₇₅Ge₀.₂₅(001), by the passivant", "2 H at the O vacancy of amorphous SiO₂ in a stack of SiO₂ on strained Si₀.₇₅Ge₀.₂₅(001), by its depth at interface 1, strained Si₀.₇₅Ge₀.₂₅(001) under SiO₂", "2 H, at the vacancy that O208 leaves in a stack of SiO₂ on Si(001) (model 3), and in stacks of the same bonding, by the channel's share of Ge"], "model": "The clean cell has 208 atoms and is 10.9 × 10.9 Å in the plane. It repeats 18 Å of Si₀.₇₅Ge₀.₂₅ and 12 Å of amorphous SiO₂, with no vacuum. In the plane the Si₀.₇₅Ge₀.₂₅ has r²SCAN's lattice constant of Si (a = 5.444 Å). The alloy is ordered, but its atoms that bond to the film's anions are all Si, and so are those that bear H. Its band edges are those of a 16-atom cell of another order, which in r²SCAN lay within 0.06 eV (about 10% of the gap) of the mean of six random 64-atom ones. The film is one small, fully bonded network of about 2.2 g/cm³, which stands in for the glass. The channel's atoms with one, two and three bonds to O number 2, 5 and 2 at interface 1, and 2, 5 and 0 at interface 2. The cell has the bonds of a model of SiO₂ on Si(001). That is one of 48 networks that were annealed by switching bonds under a model of springs, with six H atoms on chosen sorts of site. The learned potential PET-MAD relaxed the lowest, and r²SCAN chose among eight for a low energy, a clean gap, a small field in the channel and a usual density. The cell was aged until 47 anneals and pushes with PET-MAD proposed nothing that r²SCAN put 0.01 eV lower. r²SCAN then relaxed its atoms and its period. A real interface has many local structures, and this is only one. The disorder of so small a cell leaves a built-in field of about 0.5 V/nm in the film, in HSE06, which shifts its levels with depth. The alloy's order has two planes of pure Si and two of half Ge in turn, which a trend with depth will follow. The three planes beside interface 2 have no Ge.", "method": "Plane-wave PAW DFT in our DFT code, with waves that fade out about a cutoff of 510 eV and end at 561, the one k-point (¼, ¼, ¼) and 0.01 eV of Gaussian smearing. The meta-GGA r²SCAN and the screened hybrid HSE06 each relaxed all the atoms, at a fixed lattice. The learned potential PET-MAD, which knows no charge, relaxed 46 starts of the bare defect and 54 with the passivant, and proposed their forms. Rough neutral single points, and then the relaxed states' orbitals, suggested which charges could be stable with the Fermi level between about -1.6 and 2.5 eV on HSE06's scale below. No charge past ±4 was tried, nor past ±2 in a cell that differs from the clean one only by an O atom or an added H. r²SCAN relaxed the likeliest forms, and any that were built by rule, with the charge +2, +1 or 0 when bare and +2, +1 or 0 with the passivant. In each charge that the bare defect or the passivated one held, it also relaxed any new form among the lowest two that another learned potential found from those forms and 32 or more distortions. For the bare and the passivated defect that search had two rounds, whose starts and forms are counted together, repeats included. The second had more and other distortions, and handed up to twice as many forms to r²SCAN. HSE06 relaxed the lowest of them, and further starts. Each charge's lowest state was then solved again with a free spin and a search for lower electronic states. A charge counts only if it stays at the defect, and its periodic images are removed by this study's own solution of Komsa and Pasquarello's model for layered dielectrics. The single points are only of the charges that HSE06 holds. So small a cell can't show a shallow level. A layer's band edges are calculated apart, in the same functional on a k-mesh, and lined up by the potential at its inner atoms. They are the bulk material's, and lack a thin layer's confinement, though a monolayer's are those of the lone sheet. A crystal's have r²SCAN's shift from spin–orbit coupling, which nothing else has, and a glass's lie in the tails of its bands. No energy has vibrations or temperature.", "known_errors": "Against 10 measured activation energies of H₂'s reaction with dangling bonds and of the H's loss, with zero-point terms, HSE06 was 0.35 eV off on average (16% of their size). That missed our marks, but beat predicting no change between like cases. The others' mean misses were: HISS 0.36 eV (17%), r²SCAN 0.39 eV (18%). At the Si and Ge of a channel, its barriers counted from H₂ in the gas were on average 0.33 eV too low (21%), and its energies to free an H atom 0.48 eV too high (18%). Some of the measured barriers count from H₂ dissolved in the oxide, which could move that first error by 0.1 eV (6%) either way. Those are all in Si, SiGe, SiC or SiO₂, and no other material's, passivant's or step's energy was checked. r²SCAN's anharmonic X–H stretches were on average 2.6% from 12 measured ones, some of them on free surfaces. That failed our check, as it did no better between like cases than predicting no change. Against 10 measured levels of dangling bonds at Si and SiC under SiO₂, HSE06 was 0.58 eV off on average (28% of the gap). That failed our check, as it did no better between like cases than predicting no change. On Si its +1/0 levels were on average 0.31 eV too low (28%), and its 0/−1 levels 0.13 eV too high (12%). On SiC those of a C adatom over a second-layer C, which may not be the measured centre, were 2.01 eV too high (62%). Against 46 measured levels of main-group defects in bulk crystals, placed in the middle of such stacks' channels, HSE06 gave a value for 43, and was 0.13 eV off on average (7% of the gap). That missed our marks, but beat predicting no change between like cases. Against 24 measured levels of transition metals placed likewise, HSE06 was 0.18 eV off on average (13% of the gap). That passed our check. Against 9 measured levels in insulators, which are less surely assigned, HSE06 gave a value for 7, and was 0.54 eV off on average (8% of the insulator's calculated gap), mostly too low. That missed our marks, but beat predicting no change between like cases. Against 36 measured valence offsets at insulators, HSE06 was 0.73 eV off on average (36% of their size), mostly too low. That missed our marks, but beat predicting no change between like cases. HSE06's isotropic hyperfine couplings were a median of 22% from 9 measured ones. That missed our marks, but beat predicting no change between like cases. A 4×4 k-mesh moved r²SCAN's formation energies of seven defects by up to 0.03 eV (about 1%) in a stack on Si that is 12 Å wide, and a Si vacancy's by 0.18 eV (about 5%) in one of 11 Å. The search for forms had one round unless the method says two, and it can miss a lower one, above all in a glass. After one round, a harder search put some charge over 0.1 eV lower in r²SCAN in 18 of 70 random defects, by 0.55 eV on average (19% of those formation energies) and up to 1.3. After two, a third round did so in 8 of 50 others, by 0.47 eV on average (23% of those formation energies) and up to 1.0. A state with fewer than two unpaired electrons had our DFT code's light search for lower electronic states, and its standard one lowered none of 180 such states. In 139 defects, VASP's r²SCAN levels on the same structures differed by 0.02 eV on average (0.8% of the first layer's HSE06 gap). In 73 cases drawn at random, a wider search from another seed found a passivated form over 0.1 eV lower in r²SCAN for 21, by up to 3.44 eV (74% of its binding energy). In 69 cases, VASP's r²SCAN binding energy on the same structures differed by 0.03 eV on average (0.5%).", "notes": ["The lone interstitial: In HSE06's charge +1 it brings the new bonds Si55–H209 and Ge61–H209. In HSE06's charge −1 it brings the new bond Si64–H209.", "Bare: Other charges were tried only in r²SCAN, which gave none that HSE06 took up. This cell can't show a shallow level.", "With the passivant: At a level outside the gap of Si₀.₇₅Ge₀.₂₅, one of the two charges would in time give its carrier to those bands. It stays at the defect here, since this thin cell's gap is wider or its own atoms hold it."], "conventions": "Edges, levels and orbitals count from each functional's own valence edge of Si₀.₇₅Ge₀.₂₅, where that layer comes nearest to the bare defect, though a lone interstitial inside that layer counts from the edge at its own place. A built-in field makes that edge vary with depth, which moves any energy that changes the charge. A binding energy is what it takes to remove the passivant, and a reaction energy is negative where passivation gives energy off. An energy at an edge or at mid-gap has the Fermi level there in Si₀.₇₅Ge₀.₂₅, and each defect in its lowest held charge. Atoms keep their numbers in the clean stack, added ones follow those, and z runs across the layers. Each near atom is at its periodic image nearest the defect, so a bond may cross the cell's edge. An IAO charge is an atom's charge in our DFT code's intrinsic atomic orbitals.", "band_edges_eV": {"HSE06": {"Si₀.₇₅Ge₀.₂₅": {"valence": 0.0, "conduction": 0.91}, "amorphous SiO₂": {"valence": -3.75, "conduction": 3.72}}, "HISS": {"Si₀.₇₅Ge₀.₂₅": {"valence": 0.0, "conduction": 1.17}, "amorphous SiO₂": {"valence": -4.27, "conduction": 4.27}}, "TASK": {"Si₀.₇₅Ge₀.₂₅": {"valence": 0.0, "conduction": 0.84}, "amorphous SiO₂": {"valence": -3.57, "conduction": 4.93}}, "r²SCAN": {"Si₀.₇₅Ge₀.₂₅": {"valence": 0.0, "conduction": 0.57}, "amorphous SiO₂": {"valence": -3.15, "conduction": 3.21}}, "G₀W₀ from HSE06, in the bulk crystal, on HSE06's scale, with no like correction to the defect's levels": {"known_error": "G₀W₀'s edges aren't shown to be better than the hybrids'. It has no vertex terms or vibrations, its gap of Si is 1.41 eV, or 26% over the 1.12 measured at room temperature, and a start from r²SCAN made seven crystals' gaps 6 to 15% narrower.", "Si₀.₇₅Ge₀.₂₅": {"valence": -0.55, "conduction": 0.63}}}, "binding_energy_eV": {"against 2 free H atoms": {"with both in charge 0": {"HSE06": 4.95, "HISS": 5.15, "r²SCAN": 5.1}, "at the valence edge": {"HSE06": 4.95, "HISS": 5.15, "r²SCAN": 5.1}, "at mid-gap": {"HSE06": 4.95, "HISS": 5.15, "r²SCAN": 5.1}, "at the conduction edge": {"HSE06": 4.95, "HISS": 5.15, "r²SCAN": 5.1}}, "against 2 separate atoms of interstitial H, as found at one place 8.3 Å into the Si₀.₇₅Ge₀.₂₅": {"at the valence edge, where HSE06 gives that the charge +1": {"HSE06": 2.63, "r²SCAN": 3.01}, "at mid-gap, where HSE06 gives that the charge −1": {"HSE06": 3.54, "r²SCAN": 3.43}, "at the conduction edge, where HSE06 gives that the charge −1": {"HSE06": 2.62, "r²SCAN": 2.86}}}, "reaction_energy_at_mid-gap_eV": {"exchanging atoms with H₂ molecules": {"HSE06": -0.42, "HISS": -0.62, "r²SCAN": -0.44}}, "effect on the gap of Si₀.₇₅Ge₀.₂₅": {"bare, it is neutral across the gap; with the passivant, it is neutral across the gap": ["HSE06", "HISS", "TASK", "r²SCAN"]}, "lowest_held_charges_as_the_Fermi_level_rises_through_that_gap": {"bare": {"HSE06": ["0"], "HISS": ["0"], "TASK": ["0"], "r²SCAN": ["0"]}, "passivated": {"HSE06": ["0"], "HISS": ["0"], "TASK": ["0"], "r²SCAN": ["0"]}}, "charge_transition_levels_eV": {"bare": "No deep level was found.", "passivated": {"+2/+1, which are never the lowest together in HSE06": {"HISS": 0.4}, "+2/0": {"HSE06": -0.83, "HISS": -0.78, "TASK": -1.16, "r²SCAN": -1.02}, "+1/0, which are never the lowest together in HSE06": {"HSE06": -1.99, "HISS": -1.96, "TASK": -2.64, "r²SCAN": -2.28}}}, "agreement_of_the_functionals": {"spread_of_the_binding_energy_at_mid-gap": "0.20 eV, or 4% of HSE06's binding energy", "all_give_the_reaction_with_the_elements_one_sign": true}, "bare_at_mid-gap_in_HSE06": [{"charge": "0", "net_spin_moment_mu_B": 0, "atoms": [{"atom": "Si99", "bonds_angstrom": {"O190": 1.657, "Si92": 2.364, "Ge91": 2.4, "Si98": 2.597}, "bond_angles_degrees": [99.2, 102.8, 105.1, 107.9, 111.4, 128.0], "iao_charge": 0.58, "iao_charge_in_the_clean_stack": 1.11}, {"atom": "Si98", "bonds_angstrom": {"O203": 1.659, "Ge95": 2.323, "Si90": 2.325, "Si99": 2.597}, "bond_angles_degrees": [97.2, 101.6, 107.9, 109.1, 111.8, 129.1], "iao_charge": 0.58, "iao_charge_in_the_clean_stack": 1.08}], "distances_across_the_defect_angstrom": {"Si99–Si98": 2.6}, "new_bonds_angstrom": {"Si98–Si99": 2.6}, "largest_move_of_a_host_atom_angstrom": {"within 5 Å": 0.28, "beyond": 0.21}, "included_correction_for_periodic_images_eV": 0.0}], "passivated_in_HSE06": [{"charge": "+2", "net_spin_moment_mu_B": 0, "atoms": [{"atom": "H209", "bonds_angstrom": {"Si98": 1.472}, "iao_charge": -0.1}, {"atom": "H210", "bonds_angstrom": {"Si99": 1.494}, "iao_charge": -0.17}, {"atom": "Si99", "bonds_angstrom": {"H210": 1.494, "O190": 1.625, "Si92": 2.317, "Ge91": 2.338}, "bond_angles_degrees": [99.4, 100.6, 106.8, 111.9, 113.5, 121.2], "iao_charge": 0.76, "iao_charge_in_the_clean_stack": 1.11}, {"atom": "Si98", "bonds_angstrom": {"H209": 1.472, "O203": 1.621, "O108": 1.857, "Ge95": 2.498}, "bond_angles_degrees": [92.7, 100.0, 104.4, 107.3, 123.1, 126.1], "iao_charge": 1.03, "iao_charge_in_the_clean_stack": 1.08}, {"atom": "Si90", "bonds_angstrom": {"O108": 1.798, "O107": 1.812, "Si82": 2.323, "Si81": 2.345}, "bond_angles_degrees": [81.3, 107.4, 108.4, 112.8, 118.1, 122.5], "iao_charge": 0.82, "iao_charge_in_the_clean_stack": 0.47}], "distances_across_the_defect_angstrom": {"Si99–Si98": 3.49}, "new_bonds_angstrom": {"Si90–O107": 1.81, "Si98–O108": 1.86, "Si98–H209": 1.47, "Si99–H210": 1.49}, "broken_bonds_angstrom": {"Si90–Si98": 3.13}, "largest_move_of_a_host_atom_angstrom": {"within 5 Å": 0.84, "beyond": 0.22}, "included_correction_for_periodic_images_eV": 0.18}, {"charge": "+1", "net_spin_moment_mu_B": 1, "atoms": [{"atom": "H209", "bonds_angstrom": {"O203": 0.974}, "iao_charge": 0.45}, {"atom": "H210", "bonds_angstrom": {"Si99": 1.493}, "iao_charge": -0.14}, {"atom": "Si99", "bonds_angstrom": {"H210": 1.493, "O190": 1.632, "Si92": 2.335, "Ge91": 2.361}, "bond_angles_degrees": [106.8, 106.9, 107.1, 108.5, 113.0, 114.3], "iao_charge": 0.73, "iao_charge_in_the_clean_stack": 1.11}, {"atom": "Si98", "bonds_angstrom": {"O203": 1.816, "Ge95": 2.284, "Si90": 2.293}, "bond_angles_degrees": [108.9, 110.1, 126.9], "iao_charge": 0.37, "iao_charge_in_the_clean_stack": 1.08}], "distances_across_the_defect_angstrom": {"Si99–Si98": 4.24}, "new_bonds_angstrom": {"Si99–H210": 1.49, "O203–H209": 0.97}, "largest_move_of_a_host_atom_angstrom": {"within 5 Å": 1.14, "beyond": 0.18}, "hirshfeld_spins": {"Si98": 0.47}, "hyperfine_couplings_MHz": [{"atom": "Si98", "isotope": "Si-29", "isotropic": -324.5, "principal_values": [-457.8, -259.8, -256.0]}, {"atom": "O203", "isotope": "O-17", "isotropic": -31.9, "principal_values": [-40.8, -27.8, -27.1]}, {"atom": "Si84", "isotope": "Si-29", "isotropic": -28.5, "principal_values": [-39.5, -23.3, -22.7]}, {"atom": "Si90", "isotope": "Si-29", "isotropic": -24.3, "principal_values": [-32.6, -21.7, -18.6]}], "localised_orbitals": [{"eV": 0.45, "spin": "down", "filling": 0.0, "share_on_the_near_atoms": 0.6}], "included_correction_for_periodic_images_eV": 0.1}, {"charge": "0", "net_spin_moment_mu_B": 0, "atoms": [{"atom": "H209", "bonds_angstrom": {"Si99": 1.478}, "iao_charge": -0.14}, {"atom": "H210", "bonds_angstrom": {"Si98": 1.481}, "iao_charge": -0.1}, {"atom": "Si99", "bonds_angstrom": {"H209": 1.478, "O190": 1.634, "Si92": 2.329, "Ge91": 2.342}, "bond_angles_degrees": [102.0, 102.9, 106.5, 111.2, 115.5, 116.8], "iao_charge": 0.73, "iao_charge_in_the_clean_stack": 1.11}, {"atom": "Si98", "bonds_angstrom": {"H210": 1.481, "O203": 1.649, "Ge95": 2.3, "Si90": 2.319}, "bond_angles_degrees": [98.0, 103.2, 109.7, 111.9, 113.1, 119.1], "iao_charge": 0.66, "iao_charge_in_the_clean_stack": 1.08}], "distances_across_the_defect_angstrom": {"Si99–Si98": 3.68}, "new_bonds_angstrom": {"Si98–H210": 1.48, "Si99–H209": 1.48}, "largest_move_of_a_host_atom_angstrom": {"within 5 Å": 1.16, "beyond": 0.19}, "included_correction_for_periodic_images_eV": 0.0, "near_atoms_angstrom": {"H209": [-0.52, 0.26, -0.56], "H210": [0.71, -0.52, 0.68], "Si98": [1.29, -1.03, -0.58], "Si99": [-1.56, 1.28, -0.8], "O190": [-2.08, 1.77, 0.67], "O108": [-0.97, -2.69, -0.31], "Si90": [-0.22, -2.33, -1.77], "Ge95": [2.48, 0.41, -1.92], "O203": [2.55, -1.96, -0.08], "O200": [1.54, 2.16, 1.99], "Si92": [-0.45, 2.86, -2.11], "Ge91": [-3.12, 0.08, -2.07], "Si84": [1.01, 1.56, -3.4], "Si105": [2.15, 3.16, 0.83], "Si81": [-1.65, -1.26, -3.36], "Ge103": [3.75, 1.76, -0.26], "O188": [2.45, -2.15, 2.56], "O157": [-0.01, -2.39, 3.42], "Si123": [3.41, -2.14, 1.28], "O152": [4.49, -0.96, 1.5], "Si127": [1.47, -2.98, 3.54]}}], "hydrogen's_vibrations_in_r²SCAN": {"charge": "0", "stretches_with_only_that_bond's_atoms_moving_per_cm": [{"bond": "Si98–H210", "length_angstrom": 1.482, "with_H": {"harmonic": 2205, "anharmonic_fundamental": 2134}, "with_D": {"harmonic": 1587, "anharmonic_fundamental": 1550}}], "harmonic_modes_of_its_H_with_all_other_atoms_held_per_cm": [556, 612, 718, 895, 2169, 2208], "their_zero_point_energy_eV": {"H": 0.444, "D": 0.314}}, "higher_forms_with_the_passivant": {"charge +2": {"HSE06": [{"eV_higher": 0.06, "net_spin_moment_mu_B": 0, "new_bonds_angstrom": {"Si90–O107": 1.91, "Si90–H210": 1.81, "Si98–H209": 1.6, "Si98–H210": 1.53}, "broken_bonds_angstrom": {"Si90–Si98": 3.09}}], "r²SCAN": [{"eV_higher": 0.18, "net_spin_moment_mu_B": 0, "new_bonds_angstrom": {"Si90–O107": 1.84, "Si98–H209": 1.47, "Si98–H210": 1.83, "Si99–H210": 1.6}, "broken_bonds_angstrom": {"Si90–Si98": 3.75}}, {"eV_higher": 0.42, "net_spin_moment_mu_B": 0, "new_bonds_angstrom": {"Si98–H210": 1.64, "O203–H209": 0.99}}, {"eV_higher": 1.09, "net_spin_moment_mu_B": 0, "new_bonds_angstrom": {"Si98–Si99": 2.59, "O108–H210": 0.97, "O190–H209": 0.98}}, {"eV_higher": 1.28, "net_spin_moment_mu_B": 0, "new_bonds_angstrom": {"O108–H209": 0.97, "O200–H210": 0.98}}, {"eV_higher": 1.34, "net_spin_moment_mu_B": 0, "new_bonds_angstrom": {"Si98–Si99": 2.54, "O190–H210": 0.98, "O203–H209": 0.98}}]}, "charge +1": {"r²SCAN": [{"eV_higher": 0.13, "net_spin_moment_mu_B": 1, "new_bonds_angstrom": {"Si99–H210": 1.57, "O203–H209": 0.98}}]}, "charge 0": {"r²SCAN": [{"eV_higher": 0.09, "net_spin_moment_mu_B": 0, "new_bonds_angstrom": {"Si98–H210": 1.5, "Si99–H209": 1.49}}, {"eV_higher": 1.08, "net_spin_moment_mu_B": 0, "new_bonds_angstrom": {"Si98–Si99": 2.35, "Si98–H209": 1.5, "O203–H210": 0.97}, "broken_bonds_angstrom": {"Si98–O203": 2.89}}, {"eV_higher": 1.92, "net_spin_moment_mu_B": 0, "new_bonds_angstrom": {"Si98–H209": 1.48, "O190–H210": 0.97}}, {"eV_higher": 2.07, "net_spin_moment_mu_B": 0, "new_bonds_angstrom": {"Si99–H210": 1.49, "O203–H209": 0.97}}, {"eV_higher": 2.16, "net_spin_moment_mu_B": 0, "new_bonds_angstrom": {"Si82–Si98": 2.56, "Si90–H209": 1.48, "Si99–H210": 1.49}, "broken_bonds_angstrom": {"Si82–Si90": 3.63}}, {"eV_higher": 2.24, "net_spin_moment_mu_B": 0, "new_bonds_angstrom": {"Si99–H210": 1.5, "O203–H209": 0.98}}]}}, "run_times": ["r²SCAN relaxation in our DFT code, 36 runs (207 to 209 atoms): 37 to 507 s each on 16 vCPUs (AMD EPYC, AMD EPYC 9755, AMD EPYC 9R45, Intel Xeon, Intel Xeon 6975P-C, Intel Xeon Platinum 8488C).", "search of the defect's forms with the learned potential PET-MAD, 6 runs (207 to 209 atoms): 164 to 335 s each on 16 vCPUs (AMD EPYC, Intel Xeon).", "r²SCAN single point with a search for lower states in our DFT code, 5 runs (207 to 209 atoms): 89 to 239 s each on 16 vCPUs (AMD EPYC, AMD EPYC 9R45, Intel Xeon 6975P-C).", "r²SCAN rough single points on the proposed forms in our DFT code, 16 runs (207 to 209 atoms): 26 to 177 s each on 16 vCPUs (AMD EPYC, AMD EPYC 9755, Intel Xeon, Intel Xeon 6975P-C).", "relaxations with a learned potential, and not DFT, 14 runs (207 to 209 atoms): 4 to 12 s each on one shared H100.", "HSE06 relaxation in our DFT code, 8 runs (208 to 209 atoms): 219 to 1,357 s each on 16 vCPUs (AMD EPYC, AMD EPYC 9755, AMD EPYC 9R45, Intel Xeon, Intel Xeon 6975P-C).", "HSE06 single point with a search for lower states in our DFT code, 4 runs (208 to 209 atoms): 29 to 34 s each on one H100.", "HSE06 relaxation in our DFT code (207 atoms): 17 s on one H200.", "HSE06 single point with a search for lower states in our DFT code (207 atoms): 34 s on one H200.", "HISS single point with a search for lower states in our DFT code, 2 runs (207 to 208 atoms): 49 to 58 s each on one H200.", "TASK single point with a search for lower states in our DFT code, 2 runs (207 to 208 atoms): 91 to 122 s each on 16 vCPUs (AMD EPYC, Intel Xeon).", "r²SCAN relaxation in our DFT code, 28 runs (208 to 209 atoms): 10 to 21 s each on one H100.", "r²SCAN single point with a search for lower states in our DFT code, 3 runs (209 atoms): 10 to 12 s each on one H100.", "HSE06 relaxation in our DFT code, 5 runs (209 atoms): 14 to 34 s each on one H100.", "HISS single point with a search for lower states in our DFT code, 3 runs (209 atoms): 44 to 46 s each on one H100.", "TASK single point with a search for lower states in our DFT code, 3 runs (209 atoms): 11 to 12 s each on one H100.", "r²SCAN displacements of hydrogen in our DFT code (209 atoms): 624 s on 16 vCPUs (AMD EPYC 9755).", "HSE06 single point with a search for lower states in our DFT code, 3 runs (209 atoms): 539 to 1,024 s each on 32 vCPUs (AMD EPYC 9755, Intel Xeon)."]}